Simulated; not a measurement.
{"series": "A vacancy on Sb's site in AlSb, at each charge, as a scatterer of heat", "what_changes": "the charge", "about": "These values are gathered from the members' own records, and the series may have further members that aren't given here. A pair of members is compared in the methods that have both. The methods disagree on it if two put it in opposite orders, each by more than any stated margin, and it's otherwise too close to tell if one is within that margin. Signs are counted likewise. A percentage is null where the mean size is within the margin. Agreement between methods doesn't show that they're right.", "quantities": [{"quantity": "the thermal resistivity that 1e20 defects per cm³ add at 300 K, in m K/kW", "methods_and_checks": ["Each value is from VASP's force constants in that method, our T-matrix for one defect, and phono3py's Boltzmann equation, with our own sum over the three lowest branches. HSE06 and PBEsol take part of their force constants from r²SCAN, so the three aren't independent. Scattering by free carriers is left out, and for dopants that give them the measured added resistivity is typically four times r²SCAN's. For other impurities r²SCAN's is typically off by a factor of 1.6, either way. Both missed our pass mark of 1.5. Defects nearly always lower the conductivity, so the tally of signs says little here."]}, {"quantity": "the fall in the conductivity, as a mean over directions, at 300 K with 1e20 defects per cm³, in per cent", "methods_and_checks": ["Each value is from VASP's force constants in that method, our T-matrix for one defect, and phono3py's Boltzmann equation, with our own sum over the three lowest branches. HSE06 and PBEsol take part of their force constants from r²SCAN, so the three aren't independent. Scattering by free carriers is left out, and for dopants that give them the measured added resistivity is typically four times r²SCAN's. For other impurities r²SCAN's is typically off by a factor of 1.6, either way. Both missed our pass mark of 1.5. Defects nearly always lower the conductivity, so the tally of signs says little here."]}]}